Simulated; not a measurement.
{"formula": "Ru5Si3", "space_group": "Pbam", "property": "vacancy", "of": {"defect": "Ru vacancy", "site": ["Ru", "4g", 0.1579, 0.2731, 0], "charge": 0}, "method": {"name": "r²SCAN supercell, relaxed in a fixed cell", "program": "dft", "known_error": "In 25 pure metals the vacancy's energy was 0.3 eV from the measured one on average and up to 1.1 eV off; no alloy or metallic compound was checked, and of magnetic compounds only two oxides, whose O vacancies were 0.3 and 0.9 eV too high."}, "notes": ["It is in a supercell of 64 atoms that repeats every 9.6 Å.", "An element's sites are numbered in the order in which the structure lists them."], "caution": "Some of these results are doubtful; see the notes after them.", "values": {"formation_energy_with_its_atom_put_in_its_element_eV": 1.28, "the_same_with_no_atom_moved_eV": 1.68, "element_as": "hcp Ru (space group P6_3/mmc)", "change_of_net_moment_muB": 0.0}, "structure": {"cell": {"a": 5.234, "b": 9.784, "c": 4.018}, "sites": [["Ru", "2a", 0, 0, 0], ["Ru", "4g", 0.1579, 0.2731, 0], ["Ru", "4h", 0.1654, 0.6094, 0.5], ["Si", "2c", 0, 0.5, 0], ["Si", "4h", 0.1302, 0.8636, 0.5]], "relaxed_in": "r²SCAN", "starting_structure": "a calculated one from the Materials Project"}, "ground_state": {"method": "r²SCAN", "program": "dft", "energy_above_hull_meV_per_atom": 38, "magnetic_order": "none"}, "notes_on_the_results": {"notes": ["Of the sites that DFT relaxed, the cheapest is Ru2.", "Relaxing moves the nearest atoms: 3 Si by up to 0.15 Å inwards; 5 Ru by between 0.21 Å inwards and 0.13 Å outwards.", "A learned potential (PET-OMat) gave DFT its first guesses, and found no other low minimum by pushing the atoms around this vacancy. Also relaxed: Ru3, 0.05 eV higher (its largest move is Ru's 0.30 Å); Ru1, 0.68 eV higher (its largest move is Si's 0.21 Å). Part of that comparison is only on the relaxation's coarser k-points.", "The crystal lies above a mixture that has elemental Ru, so Ru's chemical potential in it may be above the element's, which would raise the energy by as much.", "The remaining notes are on the crystal's structure and ground state.", "Learned potentials relaxed some other structures of this formula and put them higher, and DFT didn't calculate them, so one may still be lower."]}, "run_times": {"this_property": ["The learned potential PET-OMat, relaxations of a supercell with a vacancy (63 atoms, 3 defect positions): 87 s on 16 vCPUs (AMD EPYC).", "r²SCAN relaxation in a fixed cell, 4 runs (3×3×3 k-mesh): from 40 s (63 atoms, 6 steps) to 90 s (63 atoms, 7 steps) on 16 vCPUs (AMD EPYC), summing to 4.5 min.", "r²SCAN single point, 12 runs: from 15 s (16 atoms, 720 k-points) to 4.0 min (63 atoms, 180 k-points) on 16 vCPUs (AMD EPYC), summing to 18 min.", "r²SCAN single point (16 atoms, 108 k-points): 9 s on 4 vCPUs (AMD EPYC).", "Together these used 6.5 vCPU-hours.", "Its runs, timed or not, include those on the perfect crystal, but not any shared ones behind its element's energy."]}}